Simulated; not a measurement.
{"film": "amorphous SiO₂", "guest": "Au", "method": "Plane-wave PAW DFT in our DFT code, at Γ, in fixed periodic cells with one added atom of the guest. Many starts were proposed by a learned potential, and r²SCAN found every structure here, with a cutoff of 330 eV, coarse grids and a held total spin. Energies are single points at those structures, with a free spin and the program's search for lower electronic states, in r²SCAN, r²SCAN+rVV10 and PBEsol at 570 eV, and in HSE06 and DD-PBE0 at 510 eV. (The cutoffs are smooth, and the program's warnings quote their upper ends, 10% higher.) Another method may prefer another site, spin or path than r²SCAN's. DD-PBE0 is PBE0 with 1/ε∞ of exact exchange, here 0.47. A full shell with a wide gap was tested for a magnetic state only in r²SCAN. There is no spin–orbit coupling, and no thermal or zero-point term. A cell's highest filled and lowest empty Kohn–Sham levels are given where they lie at the guest, shifted for its images, which can put them outside the gap.", "cells": "The film is modelled by 6 periodic cells, with no surface, which were chosen from 12 for a low energy, a wide gap and few dangling bonds. First the learned potential PET-MAD-S 1.6 quenched them from the melt at a median rate of about 80 K/ps, with springs to keep hot anions from pairing. r²SCAN, in an earlier build of our DFT code, then aged each by keeping whichever of over 100 local disturbances lowered it, and r²SCAN+rVV10 relaxed it to zero stress. This record uses 4 of them.", "check_against_measurements": "We found no measured energy of solution or charge level to check these against. Ten ions' bonds in silica, two silicate glasses and As₂Se₃ were a mean of 3.7% from those in X-ray absorption, and mostly too long, which missed our mark of 3%. The measured ions have compensating charges nearby, which these lack, and six are in a glass of another composition.", "known_errors": "Cells scatter by a median 0.14 eV, and in 10 trials another seed's first search moved the stablest energy by a mean of 0.15 eV (each about 6% of a typical one), and at worst by 0.65 eV. In cells four times as large, 9 energies at charge +1 moved by a mean of 0.02 eV (about 1%), 16 at +2 by 0.10 eV (2%), and 10 at higher charges by 0.25 eV (5%), and at worst by 0.53 eV. About a tenth of charged sites have a potential that is centred away from the guest, and can be further off. VASP's r²SCAN, at the same structures, differed from 21 energies of solution by a mean of 0.04 eV (1.5%). A search twice as hard found a site over 0.1 eV lower for 16 of 81 charges, and ended that much higher for 3. Real films have rarer and deeper sites, and other defects, than a few small cells do, and their density may differ.", "film_alone": {"atoms_in_a_cell": {"O": 72, "Si": 36}, "density_g_per_cm3": 2.24, "r²SCAN_permittivity_at_Γ_as_a_median_of_three_cells": {"static": 3.82, "optical": 2.14}, "gap_at_Γ_eV": {"r²SCAN": 6.39, "r²SCAN+rVV10": 6.27, "PBEsol": 5.66, "HSE06": 7.5, "DD-PBE0": 10.58}}, "definitions": "An energy of solution is that of moving one atom from its own crystal (fcc Au, relaxed in each semilocal method on a dense mesh), or from the vacuum, to the lowest site found in a cell. Any electrons go to or from the middle of that method's gap. A real contact sets another Fermi level, and each eV higher adds the charge × 1 eV, so a negative energy needn't mean that the metal dissolves. A charge is the whole cell's, and needn't be the guest's oxidation state. Its images are corrected by Kumagai and Oba's scheme. Charges from −1 to +3 were tried. A learned potential relaxed over 100 starts in a cell, in its voids and its bonds, and at each charge r²SCAN relaxed the lowest few and some others. The guest replaces no atom, so a slow reaction with the film could end lower. A charge has values only if r²SCAN leaves no loose electron, hole or spin in the film in at least half of the cells, though the film's own bonds may take up or give a pair of electrons. A level under 0 or over the gap lies in a band. Two of the film's atoms count as bonded up to 0.33 Å over their covalent radii's sum, unless both are Si, Ge, B or P and they share two or more N, O or C neighbours. A bond is listed as broken or made only if their distance also changes by over 0.5 Å, and a metal's contacts with metals, Si or Ge aren't listed.", "stablest_charge_at_mid-gap": {"r²SCAN": "+1", "r²SCAN+rVV10": "+1", "PBEsol": "+1", "HSE06": "+1", "DD-PBE0": "+1"}, "its_mean_energy_of_solution_eV": {"from_its_crystal": {"r²SCAN": 3.04, "r²SCAN+rVV10": 3.02, "PBEsol": 3.2}, "from_the_free_atom": {"r²SCAN": -0.39, "r²SCAN+rVV10": -0.8, "PBEsol": -0.53, "HSE06": -0.22, "DD-PBE0": -0.57}}, "references'_moments_μB": {"the_free_atom": 1.0}, "mean_charge_levels_over_the_valence_edge_eV": {"r²SCAN": {"+3/+2": -1.16, "+2/+1": -0.68, "+1/0": 3.23, "0/−1": 3.93}, "r²SCAN+rVV10": {"+3/+2": -1.16, "+2/+1": -0.64, "+1/0": 3.26, "0/−1": 3.88}, "PBEsol": {"+3/+2": -1.17, "+2/+1": -0.76, "+1/0": 3.16, "0/−1": 3.22}, "HSE06": {"+3/+2": -0.67, "+2/+1": -0.04, "+1/0": 4.02, "0/−1": 5.13}, "DD-PBE0": {"+3/+2": 0.45, "+2/+1": 1.73, "+1/0": 5.94, "0/−1": 7.43}}, "methods_agree_on": {"the_stablest_charge": true, "the_sign_from_its_crystal": true, "the_sign_from_the_free_atom": true}, "by_charge": {"−1": {"mean_from_its_crystal_eV": {"r²SCAN": 3.81, "r²SCAN+rVV10": 3.89, "PBEsol": 3.92}, "mean_from_the_free_atom_eV": {"r²SCAN": 0.39, "r²SCAN+rVV10": 0.07, "PBEsol": 0.19, "HSE06": 1.43, "DD-PBE0": 2.22}, "r²SCAN_lowest_sites": {"cell 1": {"from_its_crystal_eV": 3.93, "charge_correction_in_that_eV": 0.45, "film's_bonds_changed": "none", "neighbours_Å": "Si 2.35", "guest's_Bader_charge_e": -0.62, "cell's_moment_μB": 0, "highest_filled_level": {"over_the_film's_valence_edge_eV": 4.03, "share_on_the_guest": 0.65}, "atoms_within_3.6_Å_of_the_guest_xyz": "Si 1.54 1.77 0.09; O 2.74 0.60 -0.34; O 0.24 2.81 0.61; O 1.17 -2.58 1.05; O -1.87 2.27 -0.95; O -3.18 -0.10 -0.32; O -2.15 -2.46 -0.89; O 0.71 1.49 2.99; O 2.10 -2.28 -1.50; O 0.65 -1.21 3.16; O 1.82 2.67 -1.32; Si -0.93 3.41 -0.28; Si 1.48 -3.25 -0.37"}, "cell 2": {"from_its_crystal_eV": 3.85, "charge_correction_in_that_eV": 0.44, "film's_bonds_changed": "none", "neighbours_Å": "Si 2.36", "guest's_Bader_charge_e": -0.67, "cell's_moment_μB": 0, "highest_filled_level": {"over_the_film's_valence_edge_eV": 3.74, "share_on_the_guest": 0.69}, "atoms_within_3.6_Å_of_the_guest_xyz": "Si -0.04 -1.53 -1.79; O -0.98 -2.55 -0.76; O 1.07 -0.50 -2.61; O -1.26 -1.36 -2.93"}, "cell 3": {"from_its_crystal_eV": 3.83, "charge_correction_in_that_eV": 0.45, "film's_bonds_changed": "none", "neighbours_Å": "Si 2.36", "guest's_Bader_charge_e": -0.64, "cell's_moment_μB": 0, "highest_filled_level": {"over_the_film's_valence_edge_eV": 3.87, "share_on_the_guest": 0.65}, "atoms_within_3.6_Å_of_the_guest_xyz": "Si 2.25 -0.53 0.48; O 2.67 0.51 -0.87; O 1.67 -1.43 1.88; O -0.02 -1.80 -2.50; Si 0.44 -1.32 2.87; O -0.03 0.20 3.19; O 1.27 2.80 -0.97; O -0.84 -2.17 2.35; O 2.99 -1.86 -0.18"}, "cell 4": {"from_its_crystal_eV": 3.64, "charge_correction_in_that_eV": 0.43, "film's_bonds_changed": "none", "neighbours_Å": "Si 2.35", "guest's_Bader_charge_e": -0.64, "cell's_moment_μB": 0, "highest_filled_level": {"over_the_film's_valence_edge_eV": 3.69, "share_on_the_guest": 0.64}, "atoms_within_3.6_Å_of_the_guest_xyz": "Si -1.10 -1.72 -1.15; O -1.59 -2.26 0.43; O -0.43 -1.21 -2.67; O 1.75 2.46 -1.14; O 0.24 3.06 1.05; O 1.51 0.54 -2.90; O -0.53 2.22 -2.46; O -2.63 -1.39 -1.69; O 2.62 -2.18 -0.32; Si 1.09 2.05 -2.54"}}}, "0": {"mean_from_its_crystal_eV": {"r²SCAN": 3.08, "r²SCAN+rVV10": 3.14, "PBEsol": 3.53}, "mean_from_the_free_atom_eV": {"r²SCAN": -0.35, "r²SCAN+rVV10": -0.67, "PBEsol": -0.2, "HSE06": 0.05, "DD-PBE0": 0.08}, "r²SCAN_lowest_sites": {"cell 1": {"from_its_crystal_eV": 3.07, "film's_bonds_changed": "none", "neighbours_Å": "none (the nearest is O at 3.09)", "guest's_Bader_charge_e": 0.03, "cell's_moment_μB": 1.0, "guest's_Hirshfeld_moment_μB": 0.77, "highest_filled_level": {"over_the_film's_valence_edge_eV": 2.63, "share_on_the_guest": 0.76}, "lowest_empty_level": {"over_the_film's_valence_edge_eV": 3.73, "share_on_the_guest": 0.74}, "atoms_within_3.6_Å_of_the_guest_xyz": "O 2.14 2.15 -0.62; O -2.77 -0.45 -1.45; O 0.14 -2.64 1.84; O 2.02 1.68 1.88; O 0.15 -3.48 -0.64; O -2.68 1.17 2.10"}, "cell 2": {"from_its_crystal_eV": 3.08, "film's_bonds_changed": "none", "neighbours_Å": "none (the nearest is O at 3.14)", "guest's_Bader_charge_e": 0.03, "cell's_moment_μB": 1.0, "guest's_Hirshfeld_moment_μB": 0.8, "highest_filled_level": {"over_the_film's_valence_edge_eV": 2.4, "share_on_the_guest": 0.79}, "lowest_empty_level": {"over_the_film's_valence_edge_eV": 3.53, "share_on_the_guest": 0.77}, "atoms_within_3.6_Å_of_the_guest_xyz": "O -1.35 -1.70 2.27; O -2.25 2.26 -0.23; O -0.09 -2.49 -2.18; O 0.56 -3.21 1.08; O -2.60 -1.78 -1.68"}, "cell 3": {"from_its_crystal_eV": 3.05, "film's_bonds_changed": "none", "neighbours_Å": "none (the nearest is O at 3.25)", "guest's_Bader_charge_e": 0.04, "cell's_moment_μB": 1.0, "guest's_Hirshfeld_moment_μB": 0.78, "highest_filled_level": {"over_the_film's_valence_edge_eV": 2.42, "share_on_the_guest": 0.77}, "lowest_empty_level": {"over_the_film's_valence_edge_eV": 3.53, "share_on_the_guest": 0.75}, "atoms_within_3.6_Å_of_the_guest_xyz": "O -1.43 1.51 -2.50; O 1.29 -2.03 -2.31; O -2.37 -1.07 -2.14; O -1.89 -2.81 -0.37; O 2.68 -1.29 1.82; O 2.34 2.49 -0.71; O 0.45 -2.44 2.46; O 3.52 0.22 -0.37; O 1.09 -0.01 3.39; Si -1.74 0.06 -3.11"}, "cell 4": {"from_its_crystal_eV": 3.1, "film's_bonds_changed": "none", "neighbours_Å": "none (the nearest is O at 3.17)", "guest's_Bader_charge_e": 0.03, "cell's_moment_μB": 1.0, "guest's_Hirshfeld_moment_μB": 0.8, "highest_filled_level": {"over_the_film's_valence_edge_eV": 2.5, "share_on_the_guest": 0.78}, "lowest_empty_level": {"over_the_film's_valence_edge_eV": 3.64, "share_on_the_guest": 0.76}, "atoms_within_3.6_Å_of_the_guest_xyz": "O -0.95 1.00 -2.85; O 1.76 2.65 -0.15; O -3.18 -0.54 0.22; O 3.48 0.50 -0.27; Si 2.97 1.83 0.54; O 2.56 1.47 2.05; O -2.13 -2.16 1.93"}}}, "+1": {"mean_from_its_crystal_eV": {"r²SCAN": 3.04, "r²SCAN+rVV10": 3.02, "PBEsol": 3.2}, "mean_from_the_free_atom_eV": {"r²SCAN": -0.39, "r²SCAN+rVV10": -0.8, "PBEsol": -0.53, "HSE06": -0.22, "DD-PBE0": -0.57}, "r²SCAN_lowest_sites": {"cell 1": {"from_its_crystal_eV": 3.12, "charge_correction_in_that_eV": 0.36, "film's_bonds_changed": "none", "neighbours_Å": "O 2.14, O 2.15", "guest's_Bader_charge_e": 0.59, "cell's_moment_μB": 0, "highest_filled_level": {"over_the_film's_valence_edge_eV": -0.46, "share_on_the_guest": 0.74}, "lowest_empty_level": {"over_the_film's_valence_edge_eV": 3.7, "share_on_the_guest": 0.5}, "atoms_within_3.6_Å_of_the_guest_xyz": "O 1.10 -0.06 1.83; O -1.16 0.00 -1.80; O -1.42 2.45 -1.29; Si -1.45 -1.59 -2.25; O 1.06 3.01 -0.52; O -0.56 -2.03 2.49; Si -1.29 1.51 -2.59; Si 0.45 -0.98 3.12; O 0.03 -2.11 -2.58; Si 2.73 0.35 1.88; Si -0.52 3.32 -0.25; O -0.79 3.01 1.31; O 3.23 0.97 0.48; O -2.03 -2.54 -1.09"}, "cell 2": {"from_its_crystal_eV": 2.99, "charge_correction_in_that_eV": 0.38, "film's_bonds_changed": "none", "neighbours_Å": "O 2.09, O 2.09", "guest's_Bader_charge_e": 0.57, "cell's_moment_μB": 0, "highest_filled_level": {"over_the_film's_valence_edge_eV": -0.44, "share_on_the_guest": 0.75}, "lowest_empty_level": {"over_the_film's_valence_edge_eV": 4.05, "share_on_the_guest": 0.48}, "atoms_within_3.6_Å_of_the_guest_xyz": "O 1.62 -1.30 -0.16; O -1.57 1.37 0.13; O -0.21 -2.92 -1.04; Si 2.85 -0.96 0.98; O -2.93 -0.49 -1.08; O 0.38 3.14 0.07; Si -2.86 1.08 -0.90; Si -1.12 2.94 0.59; O 2.96 0.65 1.06; Si 1.38 -2.78 -0.93"}, "cell 3": {"from_its_crystal_eV": 3.03, "charge_correction_in_that_eV": 0.38, "film's_bonds_changed": "none", "neighbours_Å": "O 2.10, O 2.11", "guest's_Bader_charge_e": 0.58, "cell's_moment_μB": 0, "highest_filled_level": {"over_the_film's_valence_edge_eV": -0.63, "share_on_the_guest": 0.76}, "lowest_empty_level": {"over_the_film's_valence_edge_eV": 3.79, "share_on_the_guest": 0.5}, "atoms_within_3.6_Å_of_the_guest_xyz": "O 1.22 0.54 -1.62; O -1.36 -0.53 1.53; Si 0.33 1.32 -2.82; Si -2.13 -2.00 1.15; O -0.90 -2.94 0.82; Si -1.85 0.75 2.50; O -0.98 0.44 -3.14; O 3.16 -0.86 -0.65; Si 2.89 0.28 -1.72; O -0.57 1.65 2.92; O -3.13 -1.61 -0.05"}, "cell 4": {"from_its_crystal_eV": 3.03, "charge_correction_in_that_eV": 0.36, "film's_bonds_changed": "none", "neighbours_Å": "O 2.07, O 2.07", "guest's_Bader_charge_e": 0.57, "cell's_moment_μB": 0, "highest_filled_level": {"over_the_film's_valence_edge_eV": -0.19, "share_on_the_guest": 0.75}, "lowest_empty_level": {"over_the_film's_valence_edge_eV": 4.3, "share_on_the_guest": 0.45}, "atoms_within_3.6_Å_of_the_guest_xyz": "O -1.41 -0.67 -1.36; O 1.22 0.96 1.37; O -0.94 2.40 1.31; O -2.85 0.82 0.25; Si 0.64 2.56 1.51; Si -0.65 -1.55 -2.56; Si -2.97 0.02 -1.16; O 0.81 -1.01 -2.98; Si 2.51 0.14 2.08; O -0.77 1.80 -2.72; O 2.77 -1.42 -1.34; O 2.95 -1.16 1.21; O 1.61 2.36 -2.01; Si -2.54 2.23 1.05"}}}, "+2": {"mean_from_its_crystal_eV": {"r²SCAN": 6.92, "r²SCAN+rVV10": 6.8, "PBEsol": 6.79}, "mean_from_the_free_atom_eV": {"r²SCAN": 3.49, "r²SCAN+rVV10": 2.98, "PBEsol": 3.06, "HSE06": 3.57, "DD-PBE0": 2.98}, "r²SCAN_lowest_sites": {"cell 1": {"from_its_crystal_eV": 7.16, "charge_correction_in_that_eV": 1.6, "film's_bonds_changed": "none", "neighbours_Å": "O 2.10, O 2.15, O 2.27, O 2.34", "guest's_Bader_charge_e": 1.02, "cell's_moment_μB": 1.0, "guest's_Hirshfeld_moment_μB": 0.54, "lowest_empty_level": {"over_the_film's_valence_edge_eV": -0.8, "share_on_the_guest": 0.54}, "atoms_within_3.6_Å_of_the_guest_xyz": "O 1.38 -1.43 -0.69; O -1.73 1.24 0.29; O -1.24 -0.65 1.79; O 1.86 0.88 -1.11; Si 2.13 -0.55 -1.93; Si -2.59 0.24 1.38; O -0.04 3.11 -0.66; Si -1.30 2.89 0.29; Si -0.27 -0.38 3.19; O 1.06 -1.25 2.98; O 0.03 1.20 3.25; Si 1.68 -3.04 -0.28; O 1.21 -0.68 -3.24"}, "cell 2": {"from_its_crystal_eV": 6.71, "charge_correction_in_that_eV": 1.45, "film's_bonds_changed": {"broken": {"Si–O": 1}, "made": {"Si–O": 1}}, "neighbours_Å": "O 1.96, O 2.15, O 2.34, O 2.49", "guest's_Bader_charge_e": 1.0, "cell's_moment_μB": 1.0, "guest's_Hirshfeld_moment_μB": 0.58, "highest_filled_level": {"over_the_film's_valence_edge_eV": -1.06, "share_on_the_guest": 0.46}, "lowest_empty_level": {"over_the_film's_valence_edge_eV": 0.07, "share_on_the_guest": 0.56}, "atoms_within_3.6_Å_of_the_guest_xyz": "O -1.86 -0.28 0.55; O 1.96 0.18 -0.86; O -0.10 -2.03 -1.17; O -0.28 2.07 1.35; O 0.09 1.21 -2.37; O 0.99 0.23 2.79; Si 1.69 1.26 -2.11; Si -2.06 -0.87 2.02; Si 0.91 1.81 2.45; Si 3.04 -0.95 -0.22; O -1.78 -0.64 -2.60; Si -1.52 -2.11 -2.02; O 3.02 -0.74 1.37; O -1.11 -2.05 2.50; Si 1.34 -2.68 -1.68; O 2.40 -2.41 -0.51; Si -0.85 0.40 -3.45; O 2.25 2.22 1.69"}, "cell 3": {"from_its_crystal_eV": 6.79, "charge_correction_in_that_eV": 1.58, "film's_bonds_changed": "none", "neighbours_Å": "O 2.06, O 2.07, O 2.30", "guest's_Bader_charge_e": 1.03, "cell's_moment_μB": 1.0, "guest's_Hirshfeld_moment_μB": 0.56, "lowest_empty_level": {"over_the_film's_valence_edge_eV": -1.18, "share_on_the_guest": 0.56}, "atoms_within_3.6_Å_of_the_guest_xyz": "O 1.26 1.62 0.20; O -1.31 -1.58 0.28; O -0.13 0.32 -2.27; O 2.37 -0.17 1.60; O -0.47 -0.80 2.78; Si -1.72 -1.43 1.96; Si 2.60 1.36 1.20; Si 1.00 2.96 -0.80; O -2.21 -1.12 -2.16; O -0.59 3.20 -0.71; Si -2.49 -2.04 -0.91; Si 1.22 1.01 -3.00; O -2.87 -0.36 1.83; Si -1.47 -0.19 -3.21; O 1.55 2.36 -2.20"}, "cell 4": {"from_its_crystal_eV": 7.01, "charge_correction_in_that_eV": 1.54, "film's_bonds_changed": "none", "neighbours_Å": "O 2.09, O 2.09, O 2.39", "guest's_Bader_charge_e": 0.99, "cell's_moment_μB": 1.0, "guest's_Hirshfeld_moment_μB": 0.53, "lowest_empty_level": {"over_the_film's_valence_edge_eV": -1.28, "share_on_the_guest": 0.53}, "atoms_within_3.6_Å_of_the_guest_xyz": "O 0.55 -1.08 -1.70; O -0.63 1.07 1.68; O 0.53 -2.29 0.42; O -2.41 -0.80 0.67; O -0.85 2.82 -0.18; O 0.00 1.12 -2.76; Si 1.23 -2.50 -1.08; Si -1.67 2.29 1.09; Si 0.09 -0.42 -3.20; O -2.80 0.17 -1.67; Si -3.33 0.27 -0.15; Si 0.14 1.01 3.22; O -3.03 1.70 0.51; O -2.05 -2.40 -1.63; O 0.55 -0.50 3.51"}}}, "+3": {"mean_from_its_crystal_eV": {"r²SCAN": 11.27, "r²SCAN+rVV10": 11.09, "PBEsol": 10.8}, "mean_from_the_free_atom_eV": {"r²SCAN": 7.84, "r²SCAN+rVV10": 7.27, "PBEsol": 7.06, "HSE06": 7.99, "DD-PBE0": 7.82}, "r²SCAN_lowest_sites": {"cell 1": {"from_its_crystal_eV": 11.46, "charge_correction_in_that_eV": 2.82, "film's_bonds_changed": "none", "neighbours_Å": "O 2.09, O 2.12, O 2.29, O 2.39", "guest's_Bader_charge_e": 1.03, "cell's_moment_μB": 0.0, "guest's_Hirshfeld_moment_μB": 0.54, "atoms_within_3.6_Å_of_the_guest_xyz": "O 1.40 -1.41 -0.63; O -1.70 1.24 0.28; O -1.20 -0.62 1.84; O 1.92 0.90 -1.10; Si 2.16 -0.55 -1.87; Si -2.55 0.26 1.40; Si -1.27 2.90 0.30; O -0.02 3.11 -0.67; Si -0.24 -0.35 3.23; O 1.10 -1.22 3.03; Si 1.70 -3.03 -0.24; O 1.29 -0.67 -3.20; O 0.08 1.24 3.31"}, "cell 2": {"from_its_crystal_eV": 10.96, "charge_correction_in_that_eV": 3.33, "film's_bonds_changed": {"broken": {"Si–O": 1}, "made": {"Si–O": 1}}, "neighbours_Å": "O 1.90, O 2.08, O 2.08, O 2.11", "guest's_Bader_charge_e": 1.33, "cell's_moment_μB": 0, "lowest_empty_level": {"over_the_film's_valence_edge_eV": -1.3, "share_on_the_guest": 0.45}, "atoms_within_3.6_Å_of_the_guest_xyz": "O -1.22 -0.90 1.14; O -0.61 -1.20 -1.58; O 1.03 0.60 -1.71; O 0.51 1.29 1.60; Si 0.09 -0.28 -2.84; O 3.01 -0.67 -0.49; O -1.19 2.88 0.40; O 0.95 -2.95 -0.57; Si 2.75 0.48 -1.56; Si -0.47 -2.92 -1.31; Si -0.55 2.65 1.87; Si -1.23 -1.60 2.60; Si 1.74 0.99 2.78"}, "cell 3": {"from_its_crystal_eV": 11.16, "charge_correction_in_that_eV": 2.79, "film's_bonds_changed": "none", "neighbours_Å": "O 2.06, O 2.07, O 2.29", "guest's_Bader_charge_e": 1.05, "cell's_moment_μB": 2.0, "guest's_Hirshfeld_moment_μB": 0.57, "atoms_within_3.6_Å_of_the_guest_xyz": "O 1.25 1.62 0.21; O -1.31 -1.58 0.28; O -0.14 0.32 -2.26; O 2.37 -0.17 1.59; O -0.47 -0.80 2.78; Si -1.72 -1.42 1.96; Si 2.59 1.36 1.20; Si 0.99 2.96 -0.80; O -2.22 -1.13 -2.16; O -0.60 3.20 -0.72; Si -2.48 -2.04 -0.90; Si 1.21 1.02 -3.00; O -2.87 -0.36 1.83; Si -1.48 -0.19 -3.20; O 1.54 2.37 -2.20"}, "cell 4": {"from_its_crystal_eV": 11.5, "charge_correction_in_that_eV": 3.19, "film's_bonds_changed": {"broken": {"Si–O": 1}, "made": {"Si–O": 1}}, "neighbours_Å": "O 1.93, O 2.02, O 2.04, O 2.04", "guest's_Bader_charge_e": 1.28, "cell's_moment_μB": 0, "lowest_empty_level": {"over_the_film's_valence_edge_eV": -0.81, "share_on_the_guest": 0.44}, "atoms_within_3.6_Å_of_the_guest_xyz": "O 1.32 -1.15 0.82; O -0.31 -1.21 -1.59; O 0.32 1.66 1.13; O -1.59 1.24 -0.32; Si -1.19 2.43 0.81; Si 0.63 -2.55 1.43; O 0.66 0.86 -2.82; Si -0.55 -0.22 -2.99; O -0.49 -3.01 0.36; Si -0.94 -2.77 -1.15; Si 1.87 2.15 1.68; Si -2.73 1.30 -1.58; O -1.97 0.51 -2.75; O -1.92 -0.22 3.02"}}}}, "doubts": ["Some of these results are doubtful; see the notes after them."], "notes_on_the_results": {"doubts": ["At charge +3 in cell 1, in r²SCAN, r²SCAN+rVV10, PBEsol, HSE06 and DD-PBE0, a hole lies in the film, or in a new bond between its anions.", "At charge +3 in cell 1, the state in r²SCAN, r²SCAN+rVV10, PBEsol, HSE06 and DD-PBE0 has a moment of about 0 μB, but the structure was found with 2.", "At charge +3 in cell 1, the program questions the state or energy in HSE06 and DD-PBE0 (unstable_start).", "At charge +3 in cell 3, in r²SCAN, r²SCAN+rVV10, PBEsol, HSE06 and DD-PBE0, a hole lies in the film, or in a new bond between its anions.", "At charge +3 in cell 3, the state in HSE06 and DD-PBE0 has a moment of about 0 μB, but the structure was found with 2.", "At charge +3 in cell 3, the program questions the state or energy in HSE06 (gap_may_close).", "At charge +3, the cells' sites rank quite differently in HSE06 and DD-PBE0 than in r²SCAN, so the mean there is probably too high, and its levels unsure."]}, "run_times": ["the guest's starting places, by geometry alone, 4 runs: 9 to 10 s each on 4 vCPUs (AMD EPYC).", "relaxations with a learned potential, and not DFT, 40 runs (109 atoms): 2 to 30 s each on one shared H100.", "relaxations at each charge, in r²SCAN at the searches' cutoff, in our DFT code, 4 runs (109 atoms): 74 to 107 s each on one H100.", "single points in r²SCAN, then r²SCAN+rVV10, then PBEsol, with the search for lower states, in our DFT code, 24 runs (108 to 109 atoms): 39 to 385 s each on 8 vCPUs (AMD EPYC, AMD EPYC 9755).", "single points in HSE06, then DD-PBE0, with the search for lower states, in our DFT code, 4 runs (108 atoms): 13 to 14 s each on one H200.", "single points in HSE06, then DD-PBE0, with the search for lower states, in our DFT code, 20 runs (109 atoms): 15 to 64 s each on one H100.", "relaxations of the film with the guest taken out, in r²SCAN at the searches' cutoff, in our DFT code, 4 runs (108 atoms): 184 to 399 s each on 4 vCPUs (AMD EPYC 9755).", "the free atom in r²SCAN, in our DFT code (1 atoms): 26 s on 8 vCPUs (AMD EPYC).", "the free atom in r²SCAN+rVV10, in our DFT code (1 atoms): 33 s on 8 vCPUs (AMD EPYC).", "the free atom in PBEsol, in our DFT code (1 atoms): 16 s on 8 vCPUs (AMD EPYC).", "the free atom in HSE06, in our DFT code (1 atoms): 22 s on 8 vCPUs (AMD EPYC).", "the free atom in DD-PBE0, in our DFT code (1 atoms): 53 s on 8 vCPUs (AMD EPYC 9755).", "the guest's own crystal, relaxed in r²SCAN, in our DFT code (1 atoms): 10 s on 8 vCPUs (AMD EPYC).", "the guest's own crystal, relaxed in r²SCAN+rVV10, in our DFT code (1 atoms): 11 s on 8 vCPUs (AMD EPYC).", "the guest's own crystal, relaxed in PBEsol, in our DFT code (1 atoms): 8 s on 8 vCPUs (AMD EPYC)."]}